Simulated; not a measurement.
{"material": "Pbam Ru₅Si₃(010) on Cmcm YGe(010)", "family": "joints between two conductors", "design": {"substrate": "YGe", "film": "Ru5Si3", "fit": 1}, "method": "One abrupt interface between two stoichiometric slabs in vacuum, at 0 K, with the film strained to the substrate. Indices are on the axes of each space group's standard setting. Each crystal was relaxed beforehand in r²SCAN+rVV10 in VASP. The learned potential PET-MAD ranked its faces and endings, and with D3 chose the arrangement, and but for magnetic metals and some other magnets set the film's thinning and inner displacements and each slab's far face, which DFT holds as they are. r²SCAN+rVV10 in our DFT code (PAW, 480 eV, dipole correction) relaxed up to 6 Å on each side of the interface, and the same atoms of each slab alone, for up to three pairs of endings. The values are those of the pair with the highest work of separation less the cost of its two cuts, which is the potential's less what the bare slabs gain in DFT.", "check_against_measurements": {"summary": "The works were compared with published values for 30 pairs. The 6 pairs of solid elements, whose values rest on estimated surface energies, were 0.27 J/m² off (root mean square), but the 24 of a metal on a carbide, nitride or boride, mostly measured as liquid drops and then raised by 28% (the median by which the solid metals' calculated surface energies exceed their liquids' measured surface tensions), were 1.3 J/m² too high on average, and their differences hardly beat predicting none (1.15 against 1.26 J/m²). The work functions of 41 faces, nearly all of elements, were 0.31 eV off, and 0.11 eV too low on average. Works between other compounds, and the distance, are unchecked. About a fifth of the library was added after this comparison: most of its magnets, ordered alloys and semimetals, every crystal of over 24 atoms, and those with Pr, Nd or a noble gas.", "properties": {"work of separation": {"bar": "missed, with an error in a change of 1.18 J/m², against a bar of 0.45 and 1.44 for predicting no change", "least_change_taken_as_resolved": "1.45 J/m²"}, "contact potential": {"bar": "missed, with an error in a change of 0.41 eV, against a bar of 0.30 and 0.82 for predicting no change", "least_change_taken_as_resolved": "0.45 eV"}}}, "warnings": ["Nothing tests how far the two crystals would react in time, or whether this interface could be grown. Other faces, endings or oxygen contents can give very different values."], "substrate": {"formula": "YGe", "space_group": "Cmcm", "lattice_lengths_A": [4.276, 10.685, 3.942], "face": "(010)", "cells_in_the_ending": 1, "outer_planes_before_relaxing": "Y, Ge at 0.6 Å, Ge at 2.4 Å, Y at 3.0 Å", "on_the_relaxed_bare_face": "each element's outermost atom lies at a depth of 0.0 Å for Y and 0.4 Å for Ge", "bare_work_function_eV": 2.58}, "film": {"formula": "Ru5Si3", "space_group": "Pbam", "lattice_lengths_A": [5.232, 9.775, 4.016], "face": "(010)", "cells_in_the_ending": 1, "outer_planes_before_relaxing": "RuSi, RuSi at 1.2 Å, Ru at 2.2 Å, Ru at 2.7 Å", "on_the_relaxed_bare_face": "each element's outermost atom lies at a depth of 0.0 Å for Si and 0.1 Å for Ru", "note": "The lattice lengths are the unstrained crystal's, and the bare levels the strained film's.", "bare_work_function_eV": 4.56}, "fit": "4 cells of Ru₅Si₃(010) on 5 of YGe(010), with [001] along [001], in 84.3 Å² and 156 atoms; the film is strained by +2.2% and −1.8% in the plane and +0.2% along its normal", "values": {"work_of_separation_J_per_m2": 3.2, "shortest_distance_across_A": 2.53, "contact_potential_eV": 1.98}, "standard_errors": {"work_of_separation_J_per_m2": 0.03, "contact_potential_eV": 0.04, "shortest_distance_across_A": 0.05}, "definitions": {"work_of_separation_J_per_m2": "The energy to part the interface into two relaxed slabs, with the film still strained.", "shortest_distance_across_A": "The shortest distance between an atom of the substrate and one of the film.", "contact_potential_eV": "The film's work function less the substrate's, on the bare faces that join.", "standard_errors": "Rough allowances for tied endings, a field in a slab, charge in r²SCAN's bands or a semimetal's gap on the k-mesh. They aren't statistical, and leave out the method's own error."}, "search": ["the learned potential PET-MAD, with D3's dispersion, relaxed 48 placings of 6 pairs of endings, and has a work of separation of 3.47 J/m² for this one", "YGe ends, before relaxing and in one cell of its face, in Y, Ge at 0.6 Å, Ge at 2.4 Å, Y at 3.0 Å", "Ru₅Si₃ ends, before relaxing and in one cell of its face, in RuSi, RuSi at 1.2 Å, Ru at 2.2 Å, Ru at 2.7 Å"], "other_endings": ["in the same DFT with Ru₅Si₃ ending in RuSi, Ru at 1.2 Å, Ru at 1.6 Å, RuSi at 2.6 Å, which ranks 0.03 J/m² behind: contact potential +2.06 eV and work of separation 3.13 J/m², with a bare work function of 4.64 eV for Ru₅Si₃ and Ru–Ge nearest across (its joined cell's furthest atom, of Ru, moved 1.08 Å)", "in the same DFT with YGe ending in Ge, Y at 0.6 Å, Y at 3.0 Å, which ranks 0.16 J/m² behind: contact potential +0.19 eV and work of separation 3.06 J/m², with a bare work function of 4.37 eV for YGe and Si–Ge nearest across (its joined cell's furthest atom, of Y, moved 0.50 Å)", "another pair of endings ties with the first, in this ranking or in the potential's alone, so its values could have come first"], "bonding": "shortest distance across 2.53 Å (Ru–Ge, the film's atom first); contacts within 1.17 times their covalent radii and 0.7 Å of both atoms' shortest: Ru–Ge 4.7 per nm² at 2.53–2.74 Å, Si–Ge 2.4 per nm² at 2.62–2.69 Å, Si–Y 14.2 per nm² at 2.85–3.38 Å, Ru–Y 11.9 per nm² at 2.87–3.26 Å", "structure": {"cell_A": [[3.942, 0.0, 0.0], [0.0, 21.382, 0.0], [0.0, 0.0, 43.2]], "symbols": "Y Ge Ge Y Y Ge Ge Y Y Ge Ge Y Y Ge Ge Y Y Ge Ge Y Y Ge Ge Y Y Ge Ge Y Y Ge Ge Y Y Ge Ge Y Y Ge Ge Y Y Ge Ge Y Y Ge Ge Y Y Ge Ge Y Y Ge Ge Y Y Ge Ge Y Ru Si Ru Ru Si Ru Ru Si Ru Si Ru Ru Si Ru Ru Si Ru Si Ru Ru Si Ru Ru Si Ru Si Ru Ru Si Ru Ru Si Ru Si Ru Ru Si Ru Ru Si Ru Si Ru Ru Si Ru Ru Si Ru Si Ru Ru Si Ru Ru Si Ru Si Ru Ru Si Ru Ru Si Ru Si Ru Ru Si Ru Ru Si Ru Si Ru Ru Si Ru Ru Si Ru Si Ru Ru Si Ru Ru Si Ru Si Ru Ru Si Ru Ru Si", "substrate_atoms": 60, "positions_from_the_learned_potential_A": [[0.98, 0.01, 7.28], [2.95, 2.14, 7.72], [0.98, 2.14, 9.57], [2.95, 0.0, 10.15], [0.99, 2.14, 12.53], [2.96, 4.28, 13.11], [0.99, 0.0, 14.92], [2.96, 2.14, 15.49], [0.99, 4.35, 17.91], [2.95, 2.18, 18.43], [0.99, 2.13, 20.14], [2.96, 0.01, 20.9], [0.98, 4.28, 7.28], [2.95, 6.42, 7.72], [0.98, 6.42, 9.57], [2.95, 4.28, 10.15], [0.99, 6.41, 12.53], [2.96, 8.55, 13.11], [0.99, 4.28, 14.92], [2.96, 6.41, 15.49], [0.99, 8.52, 17.84], [2.96, 6.48, 18.62], [0.99, 6.49, 20.41], [2.96, 4.18, 20.96], [0.98, 8.56, 7.28], [2.95, 10.7, 7.72], [0.98, 10.69, 9.57], [2.95, 8.55, 10.15], [0.99, 10.69, 12.53], [2.96, 12.83, 13.11], [0.99, 8.55, 14.92], [2.96, 10.69, 15.49], [0.99, 12.85, 17.83], [2.96, 10.68, 18.29], [0.98, 10.68, 19.9], [2.96, 8.76, 20.99], [0.98, 12.83, 7.28], [2.95, 14.97, 7.72], [0.98, 14.97, 9.57], [2.95, 12.83, 10.15], [0.99, 14.97, 12.53], [2.96, 17.11, 13.11], [0.99, 12.83, 14.92], [2.96, 14.97, 15.49], [0.98, 17.03, 17.89], [2.96, 14.91, 18.59], [0.99, 14.89, 20.42], [2.96, 12.64, 20.89], [0.98, 17.11, 7.28], [2.95, 19.25, 7.72], [0.98, 19.25, 9.57], [2.95, 17.11, 10.15], [0.99, 19.24, 12.53], [2.96, 21.38, 13.11], [0.99, 17.11, 14.92], [2.96, 19.24, 15.49], [0.98, 0.0, 17.88], [2.95, 19.21, 18.42], [0.98, 19.26, 20.14], [2.96, 17.2, 20.9], [2.96, 13.66, 35.92], [2.96, 16.2, 35.78], [0.99, 17.81, 35.11], [0.99, 15.19, 34.68], [2.96, 14.03, 33.64], [2.96, 16.83, 33.44], [0.99, 18.61, 32.48], [0.99, 15.9, 32.42], [2.96, 15.0, 31.35], [2.96, 17.92, 31.06], [0.99, 16.74, 30.22], [0.99, 14.07, 29.76], [2.96, 15.25, 28.92], [2.96, 17.68, 28.6], [0.99, 15.93, 27.57], [0.99, 18.56, 27.58], [2.96, 14.15, 26.54], [2.96, 16.57, 26.19], [0.99, 17.79, 25.37], [0.99, 15.14, 24.94], [2.96, 13.82, 24.14], [2.96, 16.93, 23.73], [0.99, 18.85, 22.65], [0.99, 16.07, 22.81], [2.96, 8.32, 35.92], [2.96, 10.85, 35.78], [0.99, 12.46, 35.11], [0.99, 9.85, 34.68], [2.96, 8.68, 33.64], [2.96, 11.48, 33.44], [0.99, 13.26, 32.48], [0.99, 10.56, 32.42], [2.96, 9.66, 31.35], [2.96, 12.58, 31.06], [0.99, 11.4, 30.22], [0.99, 8.72, 29.76], [2.96, 9.91, 28.92], [2.96, 12.34, 28.6], [0.99, 10.58, 27.52], [0.99, 13.2, 27.54], [2.96, 8.79, 26.49], [2.96, 11.17, 26.03], [0.99, 12.43, 25.3], [0.99, 9.74, 24.79], [2.96, 8.41, 24.1], [2.96, 11.48, 23.53], [0.99, 13.52, 22.73], [0.99, 10.64, 22.54], [2.96, 2.97, 35.92], [2.96, 5.5, 35.78], [0.99, 7.12, 35.11], [0.99, 4.5, 34.68], [2.96, 3.34, 33.64], [2.96, 6.14, 33.44], [0.99, 7.92, 32.48], [0.99, 5.21, 32.42], [2.96, 4.31, 31.35], [2.96, 7.23, 31.06], [0.99, 6.05, 30.22], [0.99, 3.38, 29.76], [2.96, 4.56, 28.92], [2.96, 6.99, 28.6], [0.99, 5.21, 27.57], [0.99, 7.92, 27.56], [2.96, 3.44, 26.51], [2.96, 5.83, 26.14], [0.99, 7.05, 25.38], [0.99, 4.35, 24.92], [2.96, 3.16, 24.01], [2.96, 6.02, 23.68], [0.99, 7.86, 22.77], [0.99, 5.23, 22.78], [2.96, 19.01, 35.92], [2.96, 0.16, 35.78], [0.99, 1.77, 35.11], [0.99, 20.54, 34.68], [2.96, 19.37, 33.64], [2.96, 0.79, 33.44], [0.99, 2.57, 32.48], [0.99, 21.25, 32.42], [2.96, 20.35, 31.35], [2.96, 1.89, 31.06], [0.99, 0.71, 30.22], [0.99, 19.41, 29.76], [2.96, 20.6, 28.92], [2.96, 1.64, 28.6], [0.99, 21.26, 27.6], [0.99, 2.57, 27.58], [2.96, 19.5, 26.56], [2.96, 0.54, 26.25], [0.99, 1.72, 25.4], [0.99, 20.43, 25.02], [2.96, 19.29, 24.05], [2.96, 0.76, 23.81], [0.99, 2.55, 22.67], [0.98, 21.33, 22.94]], "relaxed_positions_A": [[0.98, 0.01, 7.28], [2.95, 2.14, 7.72], [0.98, 2.14, 9.57], [2.95, 0.0, 10.15], [0.99, 2.14, 12.53], [2.96, 4.28, 13.11], [0.99, 0.0, 14.92], [2.96, 2.14, 15.49], [0.99, 4.39, 17.89], [2.96, 2.21, 18.45], [0.99, 2.22, 20.18], [2.96, 0.07, 20.87], [0.98, 4.28, 7.28], [2.95, 6.42, 7.72], [0.98, 6.42, 9.57], [2.95, 4.28, 10.15], [0.99, 6.41, 12.53], [2.96, 8.55, 13.11], [0.99, 4.28, 14.92], [2.96, 6.41, 15.49], [0.99, 8.56, 17.8], [2.96, 6.52, 18.53], [0.99, 6.59, 20.28], [2.96, 4.36, 20.92], [0.98, 8.56, 7.28], [2.95, 10.7, 7.72], [0.98, 10.69, 9.57], [2.95, 8.55, 10.15], [0.99, 10.69, 12.53], [2.96, 12.83, 13.11], [0.99, 8.55, 14.92], [2.96, 10.69, 15.49], [0.99, 12.85, 17.8], [2.96, 10.7, 18.3], [0.99, 10.65, 19.92], [2.96, 8.82, 21.15], [0.98, 12.83, 7.28], [2.95, 14.97, 7.72], [0.98, 14.97, 9.57], [2.95, 12.83, 10.15], [0.99, 14.97, 12.53], [2.96, 17.11, 13.11], [0.99, 12.83, 14.92], [2.96, 14.97, 15.49], [0.99, 17.05, 17.87], [2.96, 14.91, 18.57], [0.99, 14.88, 20.42], [2.96, 12.67, 20.87], [0.98, 17.11, 7.28], [2.95, 19.25, 7.72], [0.98, 19.25, 9.57], [2.95, 17.11, 10.15], [0.99, 19.24, 12.53], [2.96, 21.38, 13.11], [0.99, 17.11, 14.92], [2.96, 19.24, 15.49], [0.99, 0.02, 17.88], [2.96, 19.21, 18.44], [0.99, 19.29, 20.21], [2.96, 17.16, 20.89], [2.96, 13.63, 35.97], [2.96, 16.16, 35.83], [0.99, 17.77, 35.16], [0.98, 15.16, 34.73], [2.96, 13.99, 33.69], [2.96, 16.8, 33.49], [0.99, 18.57, 32.53], [0.98, 15.87, 32.47], [2.96, 14.97, 31.4], [2.96, 17.89, 31.12], [0.99, 16.71, 30.27], [0.98, 14.03, 29.82], [2.96, 15.22, 28.97], [2.96, 17.65, 28.65], [0.99, 15.88, 27.63], [0.99, 18.53, 27.64], [2.96, 14.12, 26.59], [2.96, 16.51, 26.22], [0.99, 17.74, 25.44], [0.99, 15.11, 24.96], [2.96, 13.8, 24.22], [2.96, 16.89, 23.76], [0.99, 18.76, 22.71], [0.99, 16.08, 22.82], [2.96, 8.28, 35.97], [2.96, 10.82, 35.83], [0.99, 12.43, 35.16], [0.98, 9.81, 34.73], [2.96, 8.65, 33.69], [2.96, 11.45, 33.49], [0.99, 13.23, 32.53], [0.98, 10.52, 32.47], [2.96, 9.63, 31.4], [2.96, 12.55, 31.12], [0.99, 11.36, 30.27], [0.98, 8.69, 29.82], [2.96, 9.88, 28.97], [2.96, 12.3, 28.65], [0.99, 10.5, 27.57], [0.99, 13.15, 27.59], [2.96, 8.72, 26.45], [2.96, 11.04, 26.01], [0.99, 12.35, 25.35], [0.99, 9.63, 24.61], [2.96, 8.17, 24.11], [2.96, 11.51, 23.56], [0.99, 13.5, 22.78], [0.99, 10.92, 22.53], [2.96, 2.94, 35.97], [2.96, 5.47, 35.83], [0.99, 7.08, 35.16], [0.98, 4.47, 34.73], [2.96, 3.3, 33.69], [2.96, 6.1, 33.49], [0.99, 7.88, 32.53], [0.98, 5.18, 32.47], [2.96, 4.28, 31.4], [2.96, 7.2, 31.12], [0.99, 6.02, 30.27], [0.98, 3.34, 29.82], [2.96, 4.53, 28.97], [2.96, 6.96, 28.65], [0.99, 5.17, 27.64], [0.99, 7.9, 27.59], [2.96, 3.38, 26.58], [2.96, 5.79, 26.28], [0.99, 6.96, 25.4], [0.99, 4.21, 25.05], [2.96, 3.09, 24.06], [2.96, 5.78, 23.85], [0.99, 7.42, 22.71], [0.99, 4.97, 22.89], [2.96, 18.97, 35.97], [2.96, 0.13, 35.83], [0.99, 1.74, 35.16], [0.98, 20.5, 34.73], [2.96, 19.34, 33.69], [2.96, 0.76, 33.49], [0.99, 2.54, 32.53], [0.98, 21.21, 32.47], [2.96, 20.32, 31.4], [2.96, 1.86, 31.12], [0.99, 0.67, 30.27], [0.98, 19.38, 29.82], [2.96, 20.57, 28.97], [2.96, 1.61, 28.65], [0.99, 21.22, 27.65], [0.99, 2.49, 27.64], [2.96, 19.45, 26.6], [2.96, 0.46, 26.28], [0.99, 1.65, 25.46], [0.99, 20.37, 25.04], [2.96, 19.22, 24.13], [2.96, 0.7, 23.85], [0.99, 2.48, 22.7], [0.99, 21.28, 22.94]], "largest_force_eV_per_A": 0.049}, "run_times": ["structure search with the learned potential PET-MAD and D3 (156 atoms): 307 s on 16 vCPUs (AMD EPYC).", "r²SCAN+rVV10 relaxation of a slab in our DFT code, 6 runs (60 to 156 atoms): 149 to 2,253 s each on 16 vCPUs (Intel Xeon).", "r²SCAN+rVV10 single point of a slab in our DFT code, 3 runs (156 atoms): 233 to 427 s each on 60 vCPUs (AMD EPYC, Intel Xeon).", "r²SCAN+rVV10 relaxation of a slab in our DFT code (60 atoms): 390 s on 16 vCPUs (Intel Xeon).", "r²SCAN+rVV10 single point of a slab in our DFT code (60 atoms): 205 s on 16 vCPUs (Intel Xeon).", "r²SCAN+rVV10 single point of a slab in our DFT code, 3 runs (60 to 96 atoms): 81 to 162 s each on 16 vCPUs (Intel Xeon)."]}